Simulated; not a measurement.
{"material": "amorphous SiO₂/largely crystalline HfO₂ with an oxide layer of 50% Ag and 50% V", "family": "dipole layers between amorphous silica and largely crystalline hafnia", "design": {"dopant": "Ag", "codopant": "V", "share": 50}, "added_cations_1e14_per_cm2": {"Ag": 3.63, "V": 3.63}, "method": "Learned potentials made this structure. NEP89 quenched the two films, and PET-MAD relaxed them, and then, with every mass set to 25 u, melted the middle of the stack at 5000 K, held it at 3200 K for 4.5 ps, cooled it to 1400 K in 9 ps and then to 100 K, and relaxed it. r²SCAN at 500 eV (PAW, Γ point, dipole correction) then relaxed it for up to 12 steps, towards 0.12 eV/Å. Atoms tagged 0 stayed where the potentials put them, and those tagged 2 moved as one body. The undoped stacks' and crystalline oxides' values were calculated beforehand in the DFT code, with the same PAW files. A threshold shift is the vacuum step of a blank, which is the same stack with a layer of HfO₂, less this stack's.", "check_against_measurements": "This method missed its check: for six elements, differences between mean shifts were 0.32 V off, where 0.25 was allowed and predicting no change gives 0.44. That supports a large change's direction, and not its size. The other quantities are unchecked. No measured shift was compared for Ag. No measured shift was compared for V.", "limits": "There is no silicon channel, gate metal or fixed charge, and the layer was put at the interface by hand. The potentials have no explicit long-range electrostatics. PET-MAD's energies favour large dipoles more than r²SCAN's do, so it probably exaggerates differences between layers. The slab's free faces can set its gap. The melt's height is fixed by an assumed volume for each oxide, which the added thickness mostly repeats.", "note": "This is one small glass. Its step scatters from glass to glass by 0.6 to 1.2 V, depending on the layer, so only the mean of many is a prediction. A state's shares are as the DFT code divides it among the atoms, and another division would give other shares.", "zero_of_the_shifts": "The blank only adds HfO₂ to HfO₂, which should shift nothing, yet its vacuum step lies 0.26 ± 0.05 V from that of the stack with no layer, for an unknown cause. So the zero of these shifts is unsure by about that much, and those from the blank were mostly more negative than the measured ones.", "threshold_shift_of_all_cells_V": {"mean": -0.588, "standard_error": 0.077, "cells": 123, "mean_from_the_stack_with_no_layer": -0.32}, "r2SCAN": {"vacuum_step_hafnia_less_silica_eV": 0.852, "slab_gap_eV": 1.704, "highest_filled_state_shares": {"O": 0.95, "Si": 0.0, "Hf": 0.05, "Ag": 0.0, "V": 0.0}, "lowest_empty_state_shares": {"O": 0.28, "Si": 0.0, "Hf": 0.03, "Ag": 0.03, "V": 0.64}, "threshold_shift_V": -2.274, "largest_force_left_eV_per_angstrom": 0.119, "dopants": {"Ag": {"effective_coordination_number": 3.46, "oxygen_bond_angstrom": 2.35, "share_of_its_oxygens_on_Si": 0.36, "share_of_its_oxygens_on_Hf": 0.5}, "V": {"effective_coordination_number": 3.76, "oxygen_bond_angstrom": 1.705, "share_of_its_oxygens_on_Si": 0.19, "share_of_its_oxygens_on_Hf": 0.69}}, "Si_O_Si_bridges": 44, "oxygens_on_one_Si": 8, "O_O_bonds": 0}, "structure_from_the_learned_potentials": {"cell_angstrom": [10.5, 10.5, 29.0], "elements": "O O Si O O O O O O Si Si O Si Si Si O O O Si O O O Si O O O Si Si O O Si O O O Si O Si O O Si O O O O O Si O Si O Si Si O O Si Si Si O O O O O Si O O O O Si Si O O O O Hf Hf O Hf O O Hf O Hf O O Hf Hf O Hf O Hf O O O O O O Hf O O O O O Hf O Hf O O Hf Hf O O Hf O O O O O O O O O Hf O O O O Hf O O Hf Hf Hf O O Hf O Hf Hf O O O O O Hf O O O Ag O O O O Ag O Ag O V O O V V Ag O V O", "tags": "10000100011111010100010000011110100100011101110110011100100100010010101011121212111122212122221111112211112121212221212212112212111122222222112211111111111111111111", "positions_angstrom": [[5.3, 4.421, 10.122], [2.27, 1.735, 8.334], [4.449, 5.534, 6.136], [8.019, 7.15, 5.144], [8.524, 3.012, 6.368], [10.17, 5.304, 10.334], [5.318, 6.712, 5.396], [0.569, 9.319, 8.584], [6.514, 10.289, 7.634], [2.094, 1.722, 9.929], [2.09, 8.056, 11.726], [5.526, 8.381, 9.285], [10.151, 2.791, 12.642], [0.527, 0.09, 11.976], [6.81, 8.898, 8.452], [8.795, 3.005, 13.49], [5.598, 1.404, 5.771], [8.302, 9.094, 9.128], [6.651, 0.181, 6.036], [6.735, 7.722, 7.342], [9.37, 0.597, 7.787], [1.56, 9.44, 12.407], [8.494, 4.187, 7.481], [1.124, 5.967, 8.259], [9.398, 8.479, 6.835], [2.342, 7.92, 7.113], [1.857, 1.486, 6.746], [9.338, 3.949, 10.114], [3.575, 1.673, 10.548], [2.243, 5.43, 10.826], [7.989, 2.701, 14.881], [7.057, 4.287, 8.181], [3.238, 3.7, 12.707], [2.818, 5.676, 6.042], [5.484, 4.293, 8.526], [0.673, 4.048, 12.712], [4.62, 2.615, 6.269], [8.17, 0.663, 5.599], [8.886, 5.684, 7.065], [4.25, 9.209, 9.833], [9.537, 9.906, 12.116], [9.387, 8.965, 15.147], [1.88, 10.378, 6.514], [3.445, 8.312, 10.873], [9.632, 2.661, 11.073], [1.034, 6.065, 9.914], [4.791, 5.529, 7.732], [2.013, 4.104, 11.747], [5.196, 10.287, 10.612], [1.972, 9.331, 7.748], [1.638, 6.504, 6.793], [7.846, 4.323, 10.664], [0.45, 1.404, 12.941], [6.41, 3.776, 11.133], [9.27, 1.555, 6.464], [6.573, 7.714, 5.722], [0.992, 7.54, 10.619], [0.367, 1.914, 6.187], [4.869, 4.063, 5.536], [6.275, 2.142, 10.789], [4.868, 2.918, 7.87], [9.285, 6.987, 6.182], [3.149, 9.836, 8.74], [6.052, 3.992, 12.681], [9.59, 3.572, 8.509], [6.321, 9.27, 5.249], [4.95, 1.239, 11.201], [9.541, 9.507, 8.091], [1.063, 0.599, 10.515], [3.066, 2.214, 5.949], [1.601, 3.124, 10.509], [0.346, 6.641, 5.791], [4.895, 5.574, 19.573], [8.423, 6.017, 19.04], [10.158, 0.535, 20.31], [3.169, 0.948, 22.319], [4.432, 7.077, 18.212], [8.419, 10.04, 21.84], [5.019, 1.482, 19.316], [6.667, 7.635, 23.854], [9.547, 2.472, 17.811], [8.357, 8.403, 18.895], [6.597, 1.866, 14.653], [5.473, 10.462, 14.568], [10.168, 6.196, 22.33], [3.165, 4.822, 23.804], [8.422, 3.531, 23.427], [2.243, 8.671, 19.139], [4.92, 8.783, 23.424], [5.29, 9.339, 16.138], [1.42, 7.312, 22.038], [4.917, 2.067, 22.033], [4.919, 7.314, 22.036], [3.166, 10.072, 23.787], [4.759, 10.26, 18.53], [9.575, 8.323, 17.13], [0.85, 2.088, 18.699], [8.385, 6.634, 17.13], [4.331, 3.615, 19.585], [1.408, 2.245, 15.858], [10.167, 7.634, 23.853], [3.169, 6.195, 22.33], [3.036, 1.227, 20.093], [2.314, 3.273, 19.436], [4.875, 1.259, 12.799], [8.849, 4.149, 18.521], [6.668, 6.198, 22.327], [4.679, 3.039, 13.862], [10.172, 2.382, 23.847], [6.67, 0.829, 20.218], [8.419, 8.786, 23.425], [8.294, 1.151, 18.302], [8.424, 4.79, 21.847], [1.423, 2.066, 22.028], [1.414, 10.038, 21.84], [6.016, 5.07, 17.804], [6.671, 10.078, 23.796], [10.313, 9.897, 18.122], [4.924, 10.039, 21.841], [10.173, 4.824, 23.804], [8.428, 10.252, 19.665], [3.169, 2.378, 23.854], [6.724, 6.127, 20.139], [10.142, 6.38, 20.086], [4.914, 4.788, 21.848], [4.918, 3.531, 23.428], [4.597, 4.02, 15.651], [6.669, 4.825, 23.798], [1.423, 6.749, 19.272], [3.786, 8.852, 17.581], [1.342, 0.002, 19.303], [1.76, 4.876, 18.463], [8.417, 7.315, 22.036], [10.171, 0.947, 22.32], [6.669, 2.384, 23.85], [1.419, 8.782, 23.425], [6.669, 0.949, 22.322], [3.171, 7.632, 23.856], [10.168, 10.076, 23.795], [8.42, 2.066, 22.034], [2.333, 10.475, 17.232], [3.123, 6.149, 20.27], [1.421, 3.531, 23.426], [1.419, 4.787, 21.845], [4.892, 6.581, 14.34], [2.445, 7.117, 13.005], [2.98, 5.566, 16.611], [9.083, 2.188, 15.905], [7.162, 9.722, 13.692], [4.238, 9.166, 13.634], [2.978, 7.836, 15.802], [6.446, 7.464, 16.578], [3.279, 2.456, 17.749], [7.055, 6.004, 14.02], [8.483, 7.436, 13.14], [5.994, 3.826, 16.703], [0.596, 7.202, 17.508], [7.354, 4.096, 15.539], [2.705, 1.505, 16.436], [8.703, 8.987, 13.568], [8.029, 0.57, 10.811], [5.951, 2.412, 17.581], [3.654, 7.666, 14.231], [3.983, 1.395, 15.154]]}, "structure_after_r2SCAN": {"cell_angstrom": [10.5, 10.5, 29.0], "elements": "O O Si O O O O O O Si Si O Si Si Si O O O Si O O O Si O O O Si Si O O Si O O O Si O Si O O Si O O O O O Si O Si O Si Si O O Si Si Si O O O O O Si O O O O Si Si O O O O Hf Hf O Hf O O Hf O Hf O O Hf Hf O Hf O Hf O O O O O O Hf O O O O O Hf O Hf O O Hf Hf O O Hf O O O O O O O O O Hf O O O O Hf O O Hf Hf Hf O O Hf O Hf Hf O O O O O Hf O O O Ag O O O O Ag O Ag O V O O V V Ag O V O", "tags": "10000100011111010100010000011110100100011101110110011100100100010010101011121212111122212122221111112211112121212221212212112212111122222222112211111111111111111111", "positions_angstrom": [[5.333, 4.454, 10.112], [2.27, 1.735, 8.334], [4.449, 5.534, 6.136], [8.019, 7.15, 5.144], [8.524, 3.012, 6.368], [10.212, 5.357, 10.313], [5.318, 6.712, 5.396], [0.569, 9.319, 8.584], [6.514, 10.289, 7.634], [2.189, 1.802, 9.929], [2.144, 8.107, 11.769], [5.533, 8.409, 9.295], [10.235, 2.869, 12.591], [0.647, 0.175, 11.981], [6.81, 8.898, 8.452], [8.833, 3.097, 13.339], [5.598, 1.404, 5.771], [8.304, 9.088, 9.114], [6.651, 0.181, 6.036], [6.735, 7.722, 7.342], [9.37, 0.597, 7.787], [1.628, 9.498, 12.45], [8.494, 4.187, 7.481], [1.124, 5.967, 8.259], [9.398, 8.479, 6.835], [2.342, 7.92, 7.113], [1.857, 1.486, 6.746], [9.391, 3.995, 10.099], [3.703, 1.827, 10.447], [2.309, 5.506, 10.79], [8.132, 2.797, 14.784], [7.057, 4.287, 8.181], [3.307, 3.837, 12.698], [2.818, 5.676, 6.042], [5.484, 4.293, 8.526], [0.734, 4.144, 12.671], [4.62, 2.615, 6.269], [8.17, 0.663, 5.599], [8.886, 5.684, 7.065], [4.268, 9.255, 9.842], [9.65, 10.013, 12.037], [9.639, 9.204, 15.049], [1.88, 10.378, 6.514], [3.476, 8.362, 10.884], [9.74, 2.703, 11.016], [1.072, 6.128, 9.922], [4.791, 5.529, 7.732], [2.089, 4.195, 11.735], [5.201, 10.356, 10.598], [1.972, 9.331, 7.748], [1.638, 6.504, 6.793], [7.909, 4.384, 10.625], [0.557, 1.502, 12.923], [6.48, 3.843, 11.108], [9.27, 1.555, 6.464], [6.573, 7.714, 5.722], [1.031, 7.591, 10.658], [0.367, 1.914, 6.187], [4.869, 4.063, 5.536], [6.371, 2.205, 10.732], [4.868, 2.918, 7.87], [9.285, 6.987, 6.182], [3.149, 9.836, 8.74], [6.135, 4.088, 12.636], [9.59, 3.572, 8.509], [6.321, 9.27, 5.249], [5.028, 1.336, 11.158], [9.541, 9.507, 8.091], [1.224, 0.643, 10.53], [3.066, 2.214, 5.949], [1.684, 3.2, 10.5], [0.346, 6.641, 5.791], [5.288, 5.778, 19.494], [8.838, 6.114, 18.894], [10.539, 0.797, 20.206], [3.573, 1.291, 22.17], [4.854, 7.292, 18.09], [8.823, 10.383, 21.692], [5.37, 1.722, 19.23], [7.072, 7.978, 23.705], [10.126, 2.704, 17.464], [8.614, 8.811, 18.644], [6.662, 2.087, 14.611], [5.592, 10.672, 14.498], [10.573, 6.538, 22.182], [3.569, 5.164, 23.655], [8.826, 3.874, 23.278], [2.616, 8.887, 19.076], [5.324, 9.126, 23.276], [5.543, 9.605, 16.079], [1.824, 7.655, 21.889], [5.322, 2.409, 21.885], [5.323, 7.657, 21.887], [3.571, 10.415, 23.638], [5.101, 10.467, 18.499], [9.951, 8.602, 17.055], [1.235, 2.337, 18.729], [8.754, 6.869, 17.045], [4.645, 3.845, 19.487], [1.412, 2.482, 16.063], [10.571, 7.977, 23.704], [3.573, 6.538, 22.182], [3.406, 1.496, 20.002], [2.606, 3.54, 19.517], [4.945, 1.423, 12.744], [9.401, 4.366, 18.232], [7.072, 6.541, 22.179], [4.787, 3.224, 13.848], [10.577, 2.724, 23.698], [7.077, 1.182, 20.056], [8.823, 9.128, 23.277], [8.84, 1.512, 18.17], [8.828, 5.133, 21.699], [1.827, 2.408, 21.88], [1.818, 10.38, 21.691], [6.41, 5.2, 17.745], [7.075, 10.42, 23.648], [10.76, 10.108, 18.053], [5.328, 10.381, 21.692], [10.578, 5.167, 23.656], [8.804, 10.609, 19.506], [3.573, 2.721, 23.705], [7.139, 6.353, 19.986], [10.482, 6.662, 19.96], [5.318, 5.131, 21.699], [5.322, 3.874, 23.28], [4.868, 4.249, 15.6], [7.073, 5.167, 23.65], [1.78, 6.972, 19.172], [4.109, 9.064, 17.575], [1.725, 0.245, 19.313], [2.082, 5.081, 18.426], [8.822, 7.657, 21.888], [10.575, 1.289, 22.172], [7.073, 2.727, 23.701], [1.823, 9.124, 23.276], [7.073, 1.292, 22.173], [3.575, 7.975, 23.708], [10.572, 10.418, 23.647], [8.824, 2.408, 21.885], [2.687, 10.734, 17.207], [3.525, 6.427, 20.131], [1.826, 3.873, 23.278], [1.823, 5.129, 21.697], [5.088, 6.749, 14.238], [2.551, 7.2, 13.043], [3.311, 5.79, 16.611], [9.267, 2.18, 15.678], [7.34, 10.031, 13.675], [4.406, 9.322, 13.571], [3.272, 8.051, 15.781], [6.904, 8.043, 16.91], [3.56, 2.715, 17.654], [7.321, 6.375, 14.611], [8.51, 7.644, 13.179], [6.277, 3.984, 16.63], [0.952, 7.434, 17.423], [7.658, 4.227, 15.503], [2.866, 1.774, 16.452], [8.833, 9.188, 13.545], [8.085, 0.683, 10.924], [6.241, 2.544, 17.468], [3.846, 7.816, 14.19], [4.035, 1.628, 15.08]]}, "run_times": ["melt and quench of 2 cells with the learned potential PET-MAD, 64 runs (164 atoms): 2,254 to 5,257 s each on 4 vCPUs (AMD EPYC, Intel Xeon).", "r²SCAN relaxation, 126 runs (164 atoms): 85 to 1,202 s each on 16 vCPUs (AMD EPYC, Intel Xeon).", "HSE06 single point, 4 runs (164 atoms): 884 to 1,703 s each on 16 vCPUs (Intel Xeon)."]}